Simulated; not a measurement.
{"formula": "BiZnFeO5", "space_group": "P2_1/c", "property": "magnetic ground state among collinear orders", "method": {"name": "r²SCAN+U (U = 2.5 eV on Fe)", "program": "dft", "known_error": "On oxides and halides with a U in our tests, it told rightly whether a magnet has a net moment or is an antiferromagnet in 158 of 184, missed measured ordered moments by 0.3 μB on average, and gave an order to 10 of 11 that really have none. Its competing phases and elements may have used any of our builds. Put on one zero, their energies agreed within 0.13 meV per atom in nine of ten, but about one magnetic run in fifty ended in another state."}, "notes": ["The moments are spins alone, and a site's is that within a sphere whose radius is about 0.4 of its atom's shortest bond.", "A label such as O1 counts that element's sites, in the structure's order.", "The values with spin–orbit coupling rest on a further run, with no atom moved and the spins started along c. All the others leave it out.", "In our tests on oxides, the gap in r²SCAN with a U missed measured ones by 0.5 eV on average, and was about as often too wide as too narrow."], "caution": "Some of these results are doubtful; see the notes after them.", "values": {"magnetic_order": "antiferromagnetic", "kind_of_order_is_decided_in_this_method": true, "net_moment_μB_per_formula_unit": 0.0, "site_moments_μB": {"Fe": [3.87, -3.87], "O1": [0.18, -0.18], "O2": [0.1, -0.1], "O4": [0.11, -0.11], "O5": [0.14, -0.14]}, "with_spin_orbit": {"sizes_of_spin_moments_μB": {"Fe": 3.87, "O": {"from": 0.0, "to": 0.18}}}, "without_it_on_the_same_k_points": {"sizes_of_spin_moments_μB": {"Fe": 3.87, "O": {"from": 0.0, "to": 0.18}}}, "list_of_orders": [{"order": "spins opposed in none of the Fe–Fe pairs at 3.06 Å, all at 4.70 Å and all at 5.06 Å", "energy_meV_per_magnetic_atom": -7.1}, {"order": "the ground state's order (spins opposed in none of the Fe–Fe pairs at 3.06 Å, none at 4.70 Å and all at 5.06 Å)", "energy_meV_per_magnetic_atom": -6.9}, {"order": "spins opposed in all of the Fe–Fe pairs at 3.06 Å, all at 4.70 Å and all at 5.06 Å", "energy_meV_per_magnetic_atom": -5.3}, {"order": "spins opposed in all of the Fe–Fe pairs at 3.06 Å, all at 4.70 Å and half at 5.06 Å", "energy_meV_per_magnetic_atom": -4.8}, {"order": "parallel spins", "energy_meV_per_magnetic_atom": 0}]}, "structure": {"cell": {"a": 5.119, "b": 10.457, "c": 8.46, "beta": 102.77}, "sites": [["Bi", "4e", 0.0403, 0.0971, 0.1582], ["Zn", "4e", 0.4836, 0.1324, 0.8537], ["Fe", "4e", 0.1007, 0.6173, 0.9236], ["O", "4e", 0.1148, 0.5543, 0.1379], ["O", "4e", 0.2067, 0.2212, 0.6956], ["O", "4e", 0.2212, 0.0504, 0.9624], ["O", "4e", 0.2678, 0.7174, 0.4707], ["O", "4e", 0.3092, 0.5427, 0.782]], "relaxed_in": "r²SCAN+U (U = 2.5 eV on Fe)", "starting_structure": "a calculated one from the Materials Project"}, "ground_state": {"method": "r²SCAN+U", "program": "dft", "energy_above_hull_meV_per_atom": 97}, "notes_on_the_results": {"notes": ["By their coarse meshes of k-points, the list's energies can be several meV off.", "Spins are parallel out to 4.70 Å, and opposed in all of the Fe–Fe pairs at 5.06 Å and in none at 5.12 Å. The spins form alternating (101) layers, 2.0 Å apart.", "This is the lowest state found from 14 collinear starts. The list's distances and energies, per Fe, are from rougher runs with fewer k-points, on the structure relaxed from parallel spins. With the full k-points, and relaxed only where that promised a gain, this state lies 6.9 meV per Fe below parallel spins. Relaxing this order promised next to no gain, so its structure is the one to which the parallel start relaxed. The order that is lowest in the list has no final run to set against this one, so the pattern of the opposed spins is in doubt. The list leaves out further states, from −4.7 up.", "The ground state's band edges weren't searched for again with spin–orbit coupling, so its gap with that may be too wide."]}}